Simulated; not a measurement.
{"formula": "LaY2Sb3", "space_group": "P-3m1", "property": "relaxed structure and formation energy", "method": {"name": "r²SCAN+rVV10", "program": "dft"}, "notes": ["A learned potential took the relaxation's first steps, and DFT finished it. No distortion of lower symmetry was looked for, except any that an order of spins or orbitals brings, so the crystal may be unstable against one.", "The values with spin–orbit coupling rest on a further run, with no atom moved. All the others leave it out.", "The hull is built from a list of measured and predicted phases of these elements, in the same method. Most of those were relaxed by a learned potential and then loosely by DFT, which in a few left the potential's cell as it was.", "In our tests the cohesive energies of 22 transition metals missed by 0.4 eV per atom on average, and a compound carries its elements' errors in proportion.", "The states at the Fermi level are averaged over about 0.1 eV.", "A label such as Sb1 counts that element's sites, in the structure's order.", "The formation energy is relative to double hcp La, hcp Y (ferromagnetic in r²SCAN+rVV10, unlike the real metal; the moments lower that metal by about 40 meV per Y atom) and rhombohedral Sb.", "Our list of phases has no other structure of this formula, so none was compared."], "structure": {"cell": {"a": 4.455, "c": 10.909}, "sites": [["La", "1a", 0, 0, 0], ["Y", "2d", "1/3", "2/3", 0.3393], ["Sb", "1b", 0, 0, 0.5], ["Sb", "2d", "1/3", "2/3", 0.8213]], "relaxed_in": "r²SCAN+rVV10", "before_relaxation": {"source": "a calculated one from the Open Quantum Materials Database", "space_group": "P-3m1", "cell": {"a": 4.467, "c": 10.942}, "sites": [["La", "1a", 0, 0, 0], ["Y", "2d", "1/3", "2/3", 0.339], ["Sb", "1b", 0, 0, 0.5], ["Sb", "2d", "1/3", "2/3", 0.8225]]}}, "values": {"formation_energy_eV_per_atom": -1.436, "energy_above_hull_meV_per_atom": 7, "cohesive_energy_eV_per_atom": 4.99, "band_gap_eV": 0.0, "states_at_fermi_level_per_eV_per_atom": 0.11, "unenhanced_sommerfeld_coefficient_mJ_per_K2_per_mol_of_atoms": 0.25, "density_g_per_cm3": 6.04, "volume_Å3_per_atom": 31.25, "magnetic_order": "none", "formation_energy_with_spin_orbit_eV_per_atom": -1.439, "band_gap_with_spin_orbit_eV": 0.0, "states_at_fermi_level_with_spin_orbit_per_eV_per_atom": 0.12, "dimensions_of_bonding": 3, "is_polar": false, "nearest_neighbours_Å": {"Y–Sb": 3.11, "La–Sb": 3.23}, "neighbours": {"La": "6 Sb at 3.23 Å [octahedron]", "Y": "6 Sb at 3.11 Å [octahedron]", "Sb1": "6 Y at 3.11 Å [octahedron]", "Sb2": "3 Y at 3.11 Å and 3 La at 3.23 Å"}, "lowest_mixture_of_other_formulas": [{"formula": "YSb", "space_group": "Fm-3m", "share_of_atoms": 0.667, "formation_energy_eV_per_atom": -1.405, "structure_is_from": "the Materials Project"}, {"formula": "LaSb", "space_group": "Fm-3m", "share_of_atoms": 0.333, "formation_energy_eV_per_atom": -1.52, "structure_is_from": "the Materials Project"}], "energy_above_that_mixture_meV_per_atom": 7}, "notes_on_the_results": {"notes": ["The relaxed crystal is itself among the listed phases, one from OQMD.", "No lower state came from starting with parallel spins.", "It has no gap, as the valence and conduction bands overlap, by at least 0.63 eV.", "With spin–orbit coupling it has no gap, as the valence and conduction bands overlap by at least 0.83 eV. Without it there is none, as they overlap by at least 0.63 eV. The two overlaps come from different k-points, so a change in them needn't all be the coupling's."], "on_the_method": {"known_error": "On compounds with a large volume per atom in our tests, it missed measured formation enthalpies by 0.06 eV per atom and volumes by 1.7% on average. Its competing phases and elements may have used any of our builds. Put on one zero, their energies agreed within 0.13 meV per atom in nine of ten, but about one magnetic run in fifty ended in another state."}}, "run_times": {"relaxation_and_ground_state": ["The learned potential PET-MAD, first guess at the structure, which DFT may not use (6 atoms): 11 s on 4 vCPUs (AMD EPYC).", "r²SCAN+rVV10 single point, 5 runs (6 atoms): from 7 s (243 k-points, light settings) to 14 s (605 k-points) on 4 vCPUs (AMD EPYC), summing to 53 s.", "r²SCAN+rVV10 relaxation (6 atoms, 243 k-points, 4 steps): 6 s on 16 vCPUs (AMD EPYC).", "r²SCAN+rVV10 single point with band energies, 2 runs (6 atoms, 243 k-points): 7 s (bands at 139 k-points) and 9 s (bands at 449 k-points) on 16 vCPUs (AMD EPYC).", "r²SCAN+rVV10 single point with band energies (6 atoms, 243 k-points, bands at 8 k-points): 8 s on 4 vCPUs (AMD EPYC).", "r²SCAN+rVV10 single point with density of states (6 atoms, 144 k-points, 1,152-point k-mesh for the density of states): 7 s on 16 vCPUs (AMD EPYC).", "r²SCAN+rVV10+SOC single point with density of states (6 atoms, 144 k-points, 1,152-point k-mesh for the density of states): 15 s on 16 vCPUs (AMD EPYC).", "r²SCAN+rVV10+SOC single point with band energies (6 atoms, 144 k-points, bands at 10 k-points): 9 s on 16 vCPUs (AMD EPYC).", "Together these used 19 vCPU-minutes."]}}